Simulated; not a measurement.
{"formula": "Ag2CdGeCl6", "space_group": "R3", "property": "band gap", "method": {"name": "HSE06, without phonons or spin–orbit coupling, but for the values that name the coupling", "program": "dft", "known_error": "In our tests on 80 compounds of Cu or Ag, HSE06 missed the measured gap by 0.35 eV on average, and was usually too narrow."}, "notes": ["Coordinates of k are in the reciprocal axes of the conventional cell."], "values": {"band_gap_eV": 3.64, "gap_type": "indirect", "valence_top_at": "zone-boundary point k = (0, 0.5, 1)", "conduction_bottom_at": "zone-boundary point k = (0.5, 0, 0.5)", "least_direct_gap_eV": 3.9, "least_direct_gap_at": "zone-boundary point k = (0.5, 0, 0.5)", "band_gap_with_spin_orbit_eV": 3.62}, "structure": {"cell": {"a": 6.768, "c": 17.983}, "sites": [["Ag", "3a", 0, 0, 0], ["Ag", "3a", 0, 0, 0.4945], ["Cd", "3a", 0, 0, 0.7013], ["Ge", "3a", 0, 0, 0.2029], ["Cl", "9b", 0.0317, 0.3435, 0.7749], ["Cl", "9b", 0.0335, 0.6847, 0.2758]], "relaxed_in": "r²SCAN+rVV10", "starting_structure": "a calculated one from the Alexandria database"}, "ground_state": {"method": "r²SCAN+rVV10", "program": "dft", "energy_above_hull_meV_per_atom": 64, "band_gap_eV": 2.88, "magnetic_order": "none"}, "notes_on_the_results": {"notes": ["The gap with spin–orbit coupling is HSE06's, less the 0.02 eV that the coupling takes from the gap in r²SCAN on this structure."]}, "run_times": {"this_property": ["HSE06 single point with band energies (10 atoms, 50 k-points, bands at 3 k-points): 45 s on 16 vCPUs (Intel Xeon).", "r²SCAN single point, 2 runs (10 atoms): 12 s (50 k-points) and 15 s (196 k-points) on 4 vCPUs (Intel Xeon).", "r²SCAN single point with band energies, 2 runs (10 atoms, 50 k-points): 10 s (bands at 14 k-points) and 24 s (bands at 42 k-points) on 4 vCPUs (Intel Xeon).", "r²SCAN+SOC single point with band energies (10 atoms, 50 k-points, with a search for the band edges over many further k-points): 39 s on 16 vCPUs (Intel Xeon).", "Together these used 26 vCPU-minutes.", "Of these, the runs added for a study of the band edges with spin–orbit coupling (methods run: r²SCAN, r²SCAN+SOC) used 14 vCPU-minutes.", "A calculation may also rest on runs that weren't added for it."]}}